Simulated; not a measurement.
{"series": "The ions of M(NHMe)(NMe2)3, in the gas", "what_changes": "the central atom, M", "about": "These values are gathered from the members' own records, and the series may have further members that aren't given here. A pair of members is compared in the methods that have both. The methods disagree on it if two put it in opposite orders, each by more than any stated margin, and it's otherwise too close to tell if one is within that margin. Signs are counted likewise. A percentage is null where the mean size is within the margin. Agreement between methods doesn't show that they're right.", "quantities": [{"quantity": "the vertical ionisation energy, in eV", "methods_and_checks": ["Single points in PySCF, in a triple-zeta basis with diffuse functions (quadruple zeta for CCSD(T)), on ωB97X-D3(BJ) structures, with a shared spin–orbit shift and, unless the value is vertical, zero-point energy. A member may never have been made. The check that follows covers only the members that are marked as within it. On 24 measured vertical ionisation energies of transition metals' compounds (d⁰ and d¹⁰ halides and oxides, metallocenes and two carbonyls), ωB97M-V is off by a mean of 0.22 eV (2.3%), which passes the limit of 5% that was set beforehand, as do its trends."], "members": [{"member": "Ti(NHMe)(NMe2)3", "ωB97M-V": 7.53, "PBE0-D3(BJ)": 7.19, "r²SCAN-D4": 6.9, "B2GP-PLYP-D3(BJ)": 7.44}, {"member": "Zr(NHMe)(NMe2)3", "ωB97M-V": 7.46, "PBE0-D3(BJ)": 7.03, "r²SCAN-D4": 6.75, "B2GP-PLYP-D3(BJ)": 7.4}, {"member": "Hf(NHMe)(NMe2)3", "ωB97M-V": 7.53, "PBE0-D3(BJ)": 7.09, "r²SCAN-D4": 6.8, "B2GP-PLYP-D3(BJ)": 7.49}], "agreement": {"margin": 0.05, "all methods": {"on_each_member's_sign": {"agree": 3, "disagree": 0}, "on_each_pair's_order": {"agree": 0, "disagree": 0, "too_close_to_tell": 3}}, "PBE0-D3(BJ) against ωB97M-V": {"on_each_member's_sign": {"agree": 3, "disagree": 0}, "on_each_pair's_order": {"agree": 2, "disagree": 0, "too_close_to_tell": 1}, "mean_difference": -0.403, "mean_absolute_difference_as_percent_of_the_mean_size": 5.4, "mean_absolute_difference_in_changes_between_members_as_percent_of_their_mean_size": null}, "r²SCAN-D4 against ωB97M-V": {"on_each_member's_sign": {"agree": 3, "disagree": 0}, "on_each_pair's_order": {"agree": 1, "disagree": 0, "too_close_to_tell": 2}, "mean_difference": -0.69, "mean_absolute_difference_as_percent_of_the_mean_size": 9.2, "mean_absolute_difference_in_changes_between_members_as_percent_of_their_mean_size": null}, "B2GP-PLYP-D3(BJ) against ωB97M-V": {"on_each_member's_sign": {"agree": 3, "disagree": 0}, "on_each_pair's_order": {"agree": 1, "disagree": 0, "too_close_to_tell": 2}, "mean_difference": -0.0633, "mean_absolute_difference_as_percent_of_the_mean_size": 0.8, "mean_absolute_difference_in_changes_between_members_as_percent_of_their_mean_size": null}}}, {"quantity": "the adiabatic ionisation energy, in eV", "methods_and_checks": ["Single points in PySCF, in a triple-zeta basis with diffuse functions (quadruple zeta for CCSD(T)), on ωB97X-D3(BJ) structures, with a shared spin–orbit shift and, unless the value is vertical, zero-point energy. A member may never have been made. Each ion has the lowest form that any start reached. Other isomers weren't searched for, and may lie lower. The check that follows covers only the members that are marked as within it. On 23 measured adiabatic ionisation energies of transition metals' compounds (small oxides, carbonyls, Cp compounds and three monofluorides), ωB97M-V is off by a mean of 0.22 eV (2.9%), which passes the limit of 5% that was set beforehand, as do its trends."], "members": [{"member": "Ti(NHMe)(NMe2)3", "ωB97M-V": 6.82, "PBE0-D3(BJ)": 6.65, "r²SCAN-D4": 6.52, "B2GP-PLYP-D3(BJ)": 6.73}, {"member": "Zr(NHMe)(NMe2)3", "ωB97M-V": 6.8, "PBE0-D3(BJ)": 6.61, "r²SCAN-D4": 6.47, "B2GP-PLYP-D3(BJ)": 6.75}, {"member": "Hf(NHMe)(NMe2)3", "ωB97M-V": 6.96, "PBE0-D3(BJ)": 6.75, "r²SCAN-D4": 6.59, "B2GP-PLYP-D3(BJ)": 6.9}], "agreement": {"margin": 0.05, "all methods": {"on_each_member's_sign": {"agree": 3, "disagree": 0}, "on_each_pair's_order": {"agree": 2, "disagree": 0, "too_close_to_tell": 1}}, "PBE0-D3(BJ) against ωB97M-V": {"on_each_member's_sign": {"agree": 3, "disagree": 0}, "on_each_pair's_order": {"agree": 2, "disagree": 0, "too_close_to_tell": 1}, "mean_difference": -0.19, "mean_absolute_difference_as_percent_of_the_mean_size": 2.8, "mean_absolute_difference_in_changes_between_members_as_percent_of_their_mean_size": 25.0}, "r²SCAN-D4 against ωB97M-V": {"on_each_member's_sign": {"agree": 3, "disagree": 0}, "on_each_pair's_order": {"agree": 2, "disagree": 0, "too_close_to_tell": 1}, "mean_difference": -0.333, "mean_absolute_difference_as_percent_of_the_mean_size": 4.9, "mean_absolute_difference_in_changes_between_members_as_percent_of_their_mean_size": 43.7}, "B2GP-PLYP-D3(BJ) against ωB97M-V": {"on_each_member's_sign": {"agree": 3, "disagree": 0}, "on_each_pair's_order": {"agree": 2, "disagree": 0, "too_close_to_tell": 1}, "mean_difference": -0.0667, "mean_absolute_difference_as_percent_of_the_mean_size": 1.0, "mean_absolute_difference_in_changes_between_members_as_percent_of_their_mean_size": 25.0}}}, {"quantity": "the adiabatic electron affinity, in eV", "methods_and_checks": ["Single points in PySCF, in a triple-zeta basis with diffuse functions (quadruple zeta for CCSD(T)), on ωB97X-D3(BJ) structures, with a shared spin–orbit shift and, unless the value is vertical, zero-point energy. A member may never have been made. Each ion has the lowest form that any start reached. Other isomers weren't searched for, and may lie lower. The check that follows covers only the members that are marked as within it. On 36 measured adiabatic electron affinities of transition metals' compounds (mostly oxides and carbonyls, with only two halides), ωB97M-V is off by a mean of 0.20 eV (9.8%), which passes the limit of 12% that was set beforehand, as do its trends."], "members": [{"member": "Ti(NHMe)(NMe2)3", "ωB97M-V": 0.48, "PBE0-D3(BJ)": 0.31, "r²SCAN-D4": 0.08, "B2GP-PLYP-D3(BJ)": 0.08}, {"member": "Zr(NHMe)(NMe2)3", "note": "In ωB97M-V the anion lies above the neutral and a free electron, so it's at best metastable.", "ωB97M-V": -0.43, "PBE0-D3(BJ)": -0.4, "r²SCAN-D4": -0.3, "B2GP-PLYP-D3(BJ)": -0.51}, {"member": "Hf(NHMe)(NMe2)3", "note": "In ωB97M-V the anion lies above the neutral and a free electron, so it's at best metastable.", "ωB97M-V": -0.74, "PBE0-D3(BJ)": -0.67, "r²SCAN-D4": -0.57, "B2GP-PLYP-D3(BJ)": -0.72}], "agreement": {"margin": 0.05, "all methods": {"on_each_member's_sign": {"agree": 3, "disagree": 0}, "on_each_pair's_order": {"agree": 3, "disagree": 0}}, "PBE0-D3(BJ) against ωB97M-V": {"on_each_member's_sign": {"agree": 3, "disagree": 0}, "on_each_pair's_order": {"agree": 3, "disagree": 0}, "mean_difference": -0.0233, "mean_absolute_difference_as_percent_of_the_mean_size": 16.4, "mean_absolute_difference_in_changes_between_members_as_percent_of_their_mean_size": 19.7}, "r²SCAN-D4 against ωB97M-V": {"on_each_member's_sign": {"agree": 3, "disagree": 0}, "on_each_pair's_order": {"agree": 3, "disagree": 0}, "mean_difference": -0.0333, "mean_absolute_difference_as_percent_of_the_mean_size": 42.4, "mean_absolute_difference_in_changes_between_members_as_percent_of_their_mean_size": 46.7}, "B2GP-PLYP-D3(BJ) against ωB97M-V": {"on_each_member's_sign": {"agree": 3, "disagree": 0}, "on_each_pair's_order": {"agree": 3, "disagree": 0}, "mean_difference": -0.153, "mean_absolute_difference_as_percent_of_the_mean_size": 30.3, "mean_absolute_difference_in_changes_between_members_as_percent_of_their_mean_size": 34.4}}}, {"quantity": "the peak of the total cross section for ionisation by electrons, in Å²", "methods_and_checks": ["The binary-encounter-Bethe (BEB) model, on PySCF's Hartree–Fock orbitals with its threshold moved to DFT's ionisation energy, or on G₀W₀'s levels from ωB97X-D3(BJ). Both have core potentials beyond Ne. On 1 measured peak cross section of a transition metal's compound, BEB on Hartree–Fock's levels is off by 0.30 Å² (2.0%), but that is too few to judge."], "members": [{"member": "Ti(NHMe)(NMe2)3", "BEB on Hartree–Fock's levels": 32.1, "BEB on G₀W₀'s levels": 37.4}, {"member": "Zr(NHMe)(NMe2)3", "BEB on Hartree–Fock's levels": 32.9, "BEB on G₀W₀'s levels": 38.3}, {"member": "Hf(NHMe)(NMe2)3", "BEB on Hartree–Fock's levels": 32.8, "BEB on G₀W₀'s levels": 37.9}], "agreement": {"BEB on G₀W₀'s levels against BEB on Hartree–Fock's levels": {"on_each_member's_sign": {"agree": 3, "disagree": 0}, "on_each_pair's_order": {"agree": 3, "disagree": 0}, "mean_difference": 5.27, "mean_absolute_difference_as_percent_of_the_mean_size": 16.2, "mean_absolute_difference_in_changes_between_members_as_percent_of_their_mean_size": 37.5}}}, {"quantity": "the mean static electronic polarisability, in Å³", "methods_and_checks": ["ωB97M-V without its VV10 term, in PySCF, with all electrons in x2c-TZVPPall and diffuse functions. The polarisability is the electronic part alone, from the dipole in small static fields. The check that follows covers only the members that are marked as within it. On 16 measured polarisabilities (of hydrides, halides, three metallocenes and OsO4), ωB97M-V is off by a mean of 0.31 Å³ (3.6%), which passes the limit of 6% that was set beforehand, as do its trends."], "members": [{"member": "Ti(NHMe)(NMe2)3", "ωB97M-V": 25.4}, {"member": "Zr(NHMe)(NMe2)3", "ωB97M-V": 25.8}, {"member": "Hf(NHMe)(NMe2)3", "ωB97M-V": 25.3}]}]}